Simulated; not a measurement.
{"formula": "Ba2LuO4", "space_group": "I4/mmm", "property": "magnetic moments under pressure", "method": {"name": "r²SCAN, from cells of slightly less and more volume with the shape and atoms relaxed, at 0 K", "program": "dft", "known_error": "In our tests of r²SCAN on three strongly magnetic metals, the net moment's fall with pressure was within 12% of the measured one in two of them, but three times too small in YFe₂, and in 29 crystals whose d ln m/d ln V was 1 or more, another meta-GGA found no magnetic order in half, and typically differed by a factor of two in the rest."}, "notes": ["The remaining notes are on the crystal's structure and ground state.", "Without a U, r²SCAN can turn an insulating oxide or halide with moments into a metal.", "r²SCAN can give a metal moments that are too large, or that the real one lacks, and can choose the wrong order."], "structure": {"cell": {"a": 4.283, "c": 13.367}, "sites": [["Ba", "4e", 0, 0, 0.356], ["Lu", "2a", 0, 0, 0], ["O", "4c", 0, 0.5, 0], ["O", "4e", 0, 0, 0.1633]], "relaxed_in": "r²SCAN", "starting_structure": "a calculated one from the Alexandria database"}, "values": {"log_moment_slope_with_log_volume": 0.21, "hydrostatic_bulk_modulus_GPa": 95.8}, "ground_state": {"method": "r²SCAN", "program": "dft", "energy_above_hull_meV_per_atom": 48, "magnetic_order": "ferromagnetic"}, "notes_on_the_results": {"notes": ["With 2% less and more volume (steps of 0.02 in ln V), and the shape and atoms relaxed, in the same magnetic order, the pressure changes by +2.01 and −1.82 GPa, which is a bulk modulus of 95.8 GPa. Each 1% of volume changes a by 0.36% and c by 0.28%.", "The integral of the spin density's size, which is 0.16 μB per atom, changes by −0.42% when squeezed and by +0.43% when stretched, so d ln m/d ln V is 0.21. The net moment doesn't change."]}, "run_times": {"this_property": ["r²SCAN relaxation in a fixed cell, 5 runs (7 atoms, 800 k-points, spin-polarised): from 14 s (2 steps) to 29 s (4 steps) on 16 vCPUs (AMD EPYC), summing to 1.8 min."]}}